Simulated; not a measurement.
{"formula": "NaNiIO6", "space_group": "P312", "property": "electronic permittivity and Born charges", "method": {"name": "HSE06 perturbation theory, with the ions held, on the structure from r²SCAN", "program": "dft", "known_error": "In our tests of HSE06 on 19 crystals without moments, the electronic permittivity was typically 2% from the measured one, and at worst 35% too low."}, "notes": ["The indices and the reflectance, at normal incidence, hold well below the gap and above the vibrations, and the polarisability is by Clausius and Mossotti's relation. A single permittivity is a mean over directions, and the single index and the reflectance follow from the mean electronic permittivity. The principal indices are listed lowest first, and the birefringence is their spread.", "Tensors have x along a and y in the plane of a and b, and a Born tensor is that of the atom at its site's listed position, with a row for each direction of the field.", "The structure's stability wasn't tested in HSE06.", "The values leave out spin–orbit coupling.", "The remaining notes are on the crystal's structure and ground state.", "The gap in r²SCAN is typically 20 to 30% too narrow, by our tests."], "structure": {"cell": {"a": 4.935, "c": 5.189}, "sites": [["Na", "1a", 0, 0, 0], ["Ni", "1d", "1/3", "2/3", 0.5], ["I", "1f", "2/3", "1/3", 0.5], ["O", "6l", 0.003, 0.3737, 0.7019]], "relaxed_in": "r²SCAN", "starting_structure": "a calculated one from the Materials Project"}, "values": {"electronic_permittivity": 4.32, "refractive_index": 2.08, "principal_refractive_indices": [1.617, 2.276, 2.276], "birefringence": 0.658, "reflectance_below_the_gap": 0.123, "electronic_polarisability_Å3_per_formula_unit": 13.7, "electronic_permittivity_tensor": [[5.18, 0, 0], [0, 5.18, 0], [0, 0, 2.62]], "born_charges_e": [{"site": "Na", "mean": 1.27, "tensor": [[1.13, 0, 0], [0, 1.13, 0], [0, 0, 1.55]]}, {"site": "Ni", "mean": 2.39, "tensor": [[3.12, 0, 0], [0, 3.12, 0], [0, 0, 0.93]]}, {"site": "I", "mean": 5.21, "tensor": [[6.87, 0, 0], [0, 6.87, 0], [0, 0, 1.9]]}, {"site": "O", "mean": -1.48, "tensor": [[-1.92, -0.58, 0.18], [-1.2, -1.79, 0.32], [0, 0.23, -0.73]]}]}, "ground_state": {"method": "r²SCAN", "program": "dft", "energy_above_hull_meV_per_atom": 0, "magnetic_order": "none"}, "run_times": {"this_property": ["HSE06 single point (9 atoms, 4×4×4 k-mesh): 13 s on 16 vCPUs (AMD EPYC).", "HSE06 DFPT permittivity and Born charges with their ground state (9 atoms, 4×4×4 k-mesh, further k-points of its own for the field's response): 31 s on 16 vCPUs (AMD EPYC).", "Together these used 12 vCPU-minutes."]}}